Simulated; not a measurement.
{"formula": "ZrIrSi", "space_group": "Pnma", "property": "relaxed structure and formation energy", "method": {"name": "r²SCAN", "program": "dft", "known_error": "On alloys and other crystals with few anions or none in our tests, it missed measured formation enthalpies by 0.05 eV per atom and volumes by 1.5% on average."}, "notes": ["A learned potential took the relaxation's first steps, and DFT finished it. No distortion of lower symmetry was looked for, except any that an order of spins or orbitals brings, so the crystal may be unstable against one.", "The values with spin–orbit coupling rest on a further run, with no atom moved. All the others leave it out.", "The hull is built from a list of measured and predicted phases of these elements, in the same method. Most of those were relaxed by a learned potential and then loosely by DFT, which in a few left the potential's cell as it was.", "In our tests the cohesive energies of 22 transition metals missed by 0.4 eV per atom on average, and a compound carries its elements' errors in proportion.", "The states at the Fermi level are averaged over about 0.1 eV.", "The formation energy is relative to ω-Zr (lower in r²SCAN than its usual form), fcc Ir and diamond Si.", "Our list of phases has no other structure of this formula, so none was compared."], "values": {"formation_energy_eV_per_atom": -1.2, "energy_above_hull_meV_per_atom": 0, "cohesive_energy_eV_per_atom": 7.03, "band_gap_eV": 0.0, "states_at_fermi_level_per_eV_per_atom": 0.56, "unenhanced_sommerfeld_coefficient_mJ_per_K2_per_mol_of_atoms": 1.33, "density_g_per_cm3": 10.75, "volume_Å3_per_atom": 16.03, "magnetic_order": "none", "formation_energy_with_spin_orbit_eV_per_atom": -1.195, "band_gap_with_spin_orbit_eV": 0.0, "states_at_fermi_level_with_spin_orbit_per_eV_per_atom": 0.56, "dimensions_of_bonding": 3, "is_polar": false, "nearest_neighbours_Å": {"Ir–Si": 2.44, "Zr–Si": 2.81}, "neighbours": {"Zr": "5 Si (3 at 2.81 and 2 at 2.82 Å), 6 Ir at 2.93 to 3.07 Å and 4 Zr (2 at 3.36 and 2 at 3.43 Å)", "Ir": "4 Si (2 at 2.44, 1 at 2.47 and 1 at 2.49 Å), 6 Zr at 2.93 to 3.07 Å and 2 Ir at 2.97 Å [distorted cuboctahedron]", "Si": "4 Ir (2 at 2.44, 1 at 2.47 and 1 at 2.49 Å) and 5 Zr (3 at 2.81 and 2 at 2.82 Å)"}, "shortest_distances_of_other_pairs_Å": {"Si–Si": 3.83}, "lowest_mixture_of_other_formulas": [{"formula": "Zr3Ir2Si3", "space_group": "Cmcm", "share_of_atoms": 0.533, "formation_energy_eV_per_atom": -1.105, "structure_is_by_analogy": true}, {"formula": "Zr4Ir7Si6", "space_group": "Im-3m", "share_of_atoms": 0.378, "formation_energy_eV_per_atom": -1.078, "structure_is_from": "Alexandria"}, {"formula": "ZrIr", "space_group": "Cmcm", "share_of_atoms": 0.089, "formation_energy_eV_per_atom": -0.972, "structure_is_from": "the Materials Project"}], "energy_above_that_mixture_meV_per_atom": -117}, "measured": ["The measured superconducting critical temperature is 1.7 K, from the electrical resistivity, on a polycrystal (Panda et al., arXiv:1903.08581, 2019).", "Measured: band gap 0 eV (C37 (Co2Si type), a metal, no gap)."], "structure": {"cell": {"a": 6.569, "b": 3.961, "c": 7.395}, "sites": [["Zr", "4c", 0.0172, 0.25, 0.1825], ["Ir", "4c", 0.1509, 0.25, 0.5662], ["Si", "4c", 0.2794, 0.25, 0.8827]], "relaxed_in": "r²SCAN", "before_relaxation": {"source": "a calculated one from the Materials Project", "space_group": "Pnma", "cell": {"a": 6.569, "b": 3.965, "c": 7.396}, "sites": [["Zr", "4c", 0.0168, 0.25, 0.1826], ["Ir", "4c", 0.1513, 0.25, 0.5667], ["Si", "4c", 0.2794, 0.25, 0.8828]]}}, "notes_on_the_results": {"notes": ["The relaxed crystal is itself among the listed phases, one from the Materials Project, and the Materials Project or the COD lists a sample in its space group.", "No lower state came from starting with parallel or opposed spins."]}, "run_times": {"relaxation_and_ground_state": ["The learned potential PET-MAD, first guess at the structure, which DFT may not use (12 atoms): 14 s on 4 vCPUs (AMD EPYC).", "r²SCAN single point, 9 runs (12 atoms): from 7 s (168 k-points, light settings) to 83 s (168 k-points, spin-polarised, light settings) on 4 vCPUs, summing to 5.8 min.", "r²SCAN single point, 3 runs (spin-polarised, light settings): from 18 s (12 atoms, 168 k-points) to 29 s (24 atoms, 96 k-points) on 16 vCPUs (AMD EPYC), summing to 66 s.", "r²SCAN relaxation (12 atoms, 224 k-points, 6 steps): 54 s on 4 vCPUs (AMD EPYC 9R45).", "r²SCAN single point with band energies (12 atoms, 224 k-points, bands at 226 k-points): 30 s on 4 vCPUs (AMD EPYC 9R45).", "r²SCAN single point with density of states (12 atoms, 108 k-points, 864-point k-mesh for the density of states): 12 s on 16 vCPUs (Intel Xeon).", "r²SCAN+SOC single point with density of states (12 atoms, 108 k-points, 864-point k-mesh for the density of states): 93 s on 16 vCPUs (AMD EPYC).", "Together these used 75 vCPU-minutes."]}}